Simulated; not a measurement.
{"material": "P4₂/mnm MoO₂(100) on Pnma PtSi(101)", "family": "joints between two conductors", "design": {"substrate": "PtSi", "film": "MoO2 P4_2/mnm", "fit": 1}, "method": "One abrupt interface between two stoichiometric slabs in vacuum, at 0 K, with the film strained to the substrate. Indices are on the axes of each space group's standard setting. Each crystal was relaxed beforehand in r²SCAN+rVV10 in VASP. The learned potential PET-MAD ranked its faces and endings, and with D3 chose the arrangement, and but for magnetic metals and some other magnets set the film's thinning and inner displacements and each slab's far face, which DFT holds as they are. r²SCAN+rVV10 in our DFT code (PAW, 480 eV, dipole correction) relaxed up to 6 Å on each side of the interface, and the same atoms of each slab alone, for up to three pairs of endings. The values are those of the pair with the highest work of separation less the cost of its two cuts, which is the potential's less what the bare slabs gain in DFT.", "check_against_measurements": {"summary": "The works were compared with published values for 30 pairs. The 6 pairs of solid elements, whose values rest on estimated surface energies, were 0.27 J/m² off (root mean square), but the 24 of a metal on a carbide, nitride or boride, mostly measured as liquid drops and then raised by 28% (the median by which the solid metals' calculated surface energies exceed their liquids' measured surface tensions), were 1.3 J/m² too high on average, and their differences hardly beat predicting none (1.15 against 1.26 J/m²). The work functions of 41 faces, nearly all of elements, were 0.31 eV off, and 0.11 eV too low on average. Works between other compounds, and the distance, are unchecked. About a fifth of the library was added after this comparison: most of its magnets, ordered alloys and semimetals, every crystal of over 24 atoms, and those with Pr, Nd or a noble gas.", "properties": {"work of separation": {"bar": "missed, with an error in a change of 1.18 J/m², against a bar of 0.45 and 1.44 for predicting no change", "least_change_taken_as_resolved": "1.45 J/m²"}, "contact potential": {"bar": "missed, with an error in a change of 0.41 eV, against a bar of 0.30 and 0.82 for predicting no change", "least_change_taken_as_resolved": "0.45 eV"}}}, "warnings": ["MoO₂ is taken to have no magnetic order, and so has no spin here, whether or not r²SCAN would give it a moment.", "Nothing tests how far the two crystals would react in time, or whether this interface could be grown. Other faces, endings or oxygen contents can give very different values."], "caution": "Some of these results are doubtful; see the notes after them.", "substrate": {"formula": "PtSi", "space_group": "Pnma", "lattice_lengths_A": [5.611, 3.606, 5.932], "face": "(101)", "cells_in_the_ending": 1, "outer_planes_before_relaxing": "Pt₂Si, Si at 0.9 Å, Si at 1.7 Å, Pt₂Si at 2.5 Å", "on_the_relaxed_bare_face": "each element's outermost atom lies at a depth of 0.0 Å for Si and 0.2 Å for Pt", "bare_work_function_eV": 5.13}, "film": {"formula": "MoO2", "space_group": "P4_2/mnm", "lattice_lengths_A": [4.912, 4.912, 2.706], "face": "(100)", "cells_in_the_ending": 1, "outer_planes_before_relaxing": "O, Mo at 1.1 Å, O at 2.1 Å, O at 2.5 Å", "on_the_relaxed_bare_face": "each element's outermost atom lies at a depth of 0.0 Å for O and 1.3 Å for Mo", "note": "The lattice lengths are the unstrained crystal's, and the bare levels the strained film's.", "bare_work_function_eV": 6.19}, "fit": "9 cells of MoO₂(100) on 4 of PtSi(101), with [01-2] along [010], in 117.8 Å² and 231 atoms; the film is strained by +0.1% and −1.7% in the plane and +0.7% along its normal", "values": {"work_of_separation_J_per_m2": 1.26, "shortest_distance_across_A": 1.65, "contact_potential_eV": 1.06}, "standard_errors": {}, "definitions": {"work_of_separation_J_per_m2": "The energy to part the interface into two relaxed slabs, with the film still strained.", "shortest_distance_across_A": "The shortest distance between an atom of the substrate and one of the film.", "contact_potential_eV": "The film's work function less the substrate's, on the bare faces that join."}, "search": ["the learned potential PET-MAD, with D3's dispersion, relaxed 32 placings, and has a work of separation of 0.88 J/m² for this one", "PtSi ends, before relaxing and in one cell of its face, in Pt₂Si, Si at 0.9 Å, Si at 1.7 Å, Pt₂Si at 2.5 Å", "MoO₂ ends, before relaxing and in one cell of its face, in O, Mo at 1.1 Å, O at 2.1 Å, O at 2.5 Å"], "other_endings": [], "bonding": "shortest distance across 1.65 Å (O–Si, the film's atom first); contacts within 1.17 times their covalent radii and 0.7 Å of both atoms' shortest: O–Si 3.4 per nm² at 1.65–1.72 Å, O–Pt 4.2 per nm² at 2.04–2.36 Å, Mo–Pt 4.2 per nm² at 2.67–3.34 Å, Mo–Si 1.7 per nm² at 2.79–2.97 Å", "structure": {"cell_A": [[-7.212, 0.0, 0.0], [-3.606, -16.33, 0.0], [0.0, 0.0, 38.4]], "symbols": "Pt Pt Si Si Si Si Pt Pt Pt Pt Si Si Si Si Pt Pt Pt Pt Si Si Si Si Pt Pt Pt Pt Si Si Si Si Pt Pt Pt Pt Si Si Si Si Pt Pt Pt Pt Si Si Si Si Pt Pt Pt Pt Si Si Si Si Pt Pt Pt Pt Si Si Si Si Pt Pt Pt Pt Si Si Si Si Pt Pt Pt Pt Si Si Si Si Pt Pt Pt Pt Si Si Si Si Pt Pt Pt Pt Si Si Si Si Pt Pt O Mo O O Mo O O Mo O O Mo O O Mo O O Mo O O Mo O O Mo O O Mo O O Mo O O Mo O O Mo O O Mo O O Mo O O Mo O O Mo O O Mo O O Mo O O Mo O O Mo O O Mo O O Mo O O Mo O O Mo O O Mo O O Mo O O Mo O O Mo O O Mo O O Mo O O Mo O O Mo O O Mo O O Mo O O Mo O O Mo O O Mo O O Mo O O Mo O O Mo O O Mo O O Mo O O Mo O O Mo O O Mo O", "substrate_atoms": 96, "positions_from_the_learned_potential_A": [[-4.51, -3.81, 7.16], [-6.31, -7.96, 7.19], [-6.31, -2.22, 7.06], [-6.31, -5.59, 7.72], [-4.51, -7.68, 8.63], [-4.5, -2.93, 9.3], [-4.51, -5.37, 9.56], [-6.3, -1.36, 9.58], [-4.5, -7.77, 11.08], [-6.32, -3.72, 11.14], [-6.31, -6.13, 11.26], [-6.31, -1.34, 11.96], [-4.51, -3.42, 12.73], [-4.5, -6.79, 13.4], [-4.51, -1.06, 13.57], [-6.34, -5.15, 13.56], [-4.53, -3.48, 15.09], [-6.29, -7.43, 15.07], [-6.3, -1.82, 15.34], [-6.34, -5.04, 16.07], [-4.49, -7.19, 16.75], [-4.58, -2.43, 18.0], [-4.38, -4.85, 17.5], [-6.41, -0.95, 17.52], [-0.91, -3.81, 7.16], [-2.71, -7.96, 7.19], [-2.71, -2.22, 7.06], [-2.71, -5.59, 7.72], [-8.11, -7.68, 8.63], [-0.89, -2.93, 9.3], [-8.12, -5.37, 9.56], [-2.7, -1.36, 9.58], [-8.11, -7.77, 11.08], [-2.71, -3.72, 11.14], [-2.7, -6.13, 11.26], [-2.7, -1.34, 11.96], [-0.9, -3.42, 12.73], [-8.13, -6.79, 13.4], [-0.86, -1.05, 13.55], [-2.71, -5.2, 13.59], [-0.91, -3.4, 15.07], [-2.55, -7.58, 15.32], [-2.76, -1.79, 15.27], [-2.61, -5.12, 16.0], [-7.98, -7.08, 16.95], [-1.26, -2.26, 17.77], [-8.23, -4.73, 17.63], [-3.11, -0.73, 17.29], [-4.51, -11.98, 7.16], [-6.31, -16.13, 7.19], [-6.31, -10.39, 7.06], [-6.31, -13.75, 7.72], [-4.51, -15.85, 8.63], [-4.5, -11.1, 9.3], [-4.51, -13.54, 9.56], [-6.3, -9.52, 9.58], [-4.5, -15.93, 11.08], [-6.32, -11.88, 11.14], [-6.31, -14.29, 11.26], [-6.31, -9.51, 11.96], [-4.51, -11.59, 12.73], [-4.51, -14.96, 13.42], [-4.47, -9.19, 13.59], [-6.38, -13.28, 13.54], [-4.63, -11.53, 15.12], [-6.24, -15.64, 14.97], [-6.43, -9.9, 15.37], [-6.38, -13.43, 15.96], [-4.57, -15.56, 16.84], [-4.95, -10.74, 17.52], [-4.59, -13.24, 17.39], [-6.28, -8.72, 17.5], [-8.12, -11.98, 7.16], [-9.92, -16.13, 7.19], [-2.71, -10.39, 7.06], [-9.92, -13.75, 7.72], [-8.11, -15.85, 8.63], [-8.11, -11.1, 9.3], [-8.12, -13.54, 9.56], [-2.7, -9.52, 9.58], [-8.11, -15.93, 11.08], [-2.71, -11.88, 11.14], [-9.91, -14.29, 11.26], [-2.7, -9.51, 11.96], [-8.11, -11.59, 12.73], [-8.16, -14.97, 13.43], [-8.09, -9.18, 13.54], [-9.98, -13.34, 13.64], [-8.22, -11.52, 15.07], [-9.87, -15.66, 15.25], [-2.79, -9.97, 15.59], [-9.82, -13.24, 16.1], [-8.43, -15.14, 17.45], [-8.29, -10.29, 18.14], [-7.98, -12.69, 17.58], [-3.25, -9.21, 17.84], [-6.82, -8.35, 31.34], [-7.92, -7.55, 30.0], [-4.48, -5.68, 29.11], [-7.03, -6.54, 28.72], [-5.34, -6.67, 27.55], [-5.63, -4.97, 26.53], [-6.24, -7.69, 26.22], [-7.93, -7.57, 25.11], [-4.44, -5.67, 24.07], [-7.01, -6.55, 23.62], [-5.24, -6.73, 22.6], [-5.6, -4.93, 21.72], [-6.16, -7.68, 21.02], [-8.06, -7.62, 20.26], [-4.45, -5.75, 19.35], [-4.82, -10.16, 31.34], [-5.92, -9.37, 30.0], [-2.48, -7.49, 29.11], [-5.03, -8.35, 28.72], [-3.34, -8.49, 27.55], [-3.62, -6.78, 26.53], [-4.23, -9.51, 26.22], [-5.93, -9.38, 25.11], [-2.46, -7.47, 24.12], [-5.1, -8.39, 23.69], [-3.4, -8.35, 22.69], [-3.49, -6.69, 21.6], [-4.12, -9.37, 21.17], [-5.8, -9.49, 20.11], [-2.46, -7.65, 19.15], [-6.02, -15.61, 31.34], [-7.12, -14.81, 30.0], [-3.68, -12.94, 29.11], [-6.23, -13.79, 28.72], [-4.54, -13.93, 27.55], [-4.82, -12.22, 26.53], [-5.44, -14.95, 26.22], [-7.13, -14.82, 25.11], [-3.65, -12.9, 24.05], [-6.21, -13.79, 23.66], [-4.46, -13.92, 22.66], [-4.8, -12.14, 21.66], [-5.38, -14.83, 21.15], [-7.2, -14.69, 20.23], [-3.52, -12.72, 19.23], [-2.81, -11.98, 31.34], [-3.92, -11.18, 30.0], [-7.69, -9.31, 29.11], [-3.03, -10.17, 28.72], [-8.54, -10.3, 27.55], [-8.83, -8.6, 26.53], [-9.44, -11.32, 26.22], [-3.93, -11.19, 25.11], [-7.65, -9.3, 24.07], [-3.0, -10.16, 23.61], [-8.43, -10.37, 22.63], [-8.81, -8.51, 21.74], [-9.37, -11.35, 21.07], [-4.0, -11.12, 20.26], [-7.88, -9.61, 19.62], [-0.41, -1.09, 31.34], [-1.51, -0.3, 30.0], [-8.89, -14.75, 29.11], [-4.23, -15.61, 28.72], [-9.75, -15.75, 27.55], [-10.03, -14.04, 26.53], [-7.04, -0.43, 26.22], [-1.52, -0.31, 25.11], [-8.85, -14.73, 24.07], [-4.26, -15.63, 23.68], [-9.7, -15.73, 22.64], [-9.97, -14.05, 21.55], [-6.93, -0.4, 21.01], [-1.54, -0.34, 20.54], [-8.92, -15.03, 19.09], [-8.02, -13.79, 31.34], [-9.12, -13.0, 30.0], [-5.68, -11.12, 29.11], [-8.24, -11.98, 28.72], [-6.54, -12.12, 27.55], [-6.83, -10.41, 26.53], [-7.44, -13.14, 26.22], [-9.13, -13.01, 25.11], [-5.65, -11.09, 24.11], [-8.29, -12.02, 23.7], [-6.58, -11.99, 22.68], [-6.69, -10.32, 21.63], [-7.36, -12.98, 21.16], [-9.03, -13.11, 20.11], [-5.61, -11.27, 19.05], [-5.62, -2.91, 31.34], [-6.72, -2.11, 30.0], [-3.28, -0.24, 29.11], [-5.83, -1.09, 28.72], [-4.14, -1.23, 27.55], [-8.03, -15.85, 26.53], [-5.04, -2.25, 26.22], [-6.73, -2.12, 25.11], [-3.28, -0.2, 24.08], [-5.9, -1.13, 23.71], [-4.25, -1.13, 22.68], [-7.98, -15.76, 21.59], [-4.95, -2.19, 21.18], [-6.56, -2.26, 20.03], [-6.33, -16.11, 19.19], [-3.62, -4.72, 31.34], [-4.72, -3.92, 30.0], [-1.27, -2.05, 29.11], [-3.83, -2.91, 28.72], [-2.13, -3.04, 27.55], [-2.42, -1.34, 26.53], [-3.03, -4.06, 26.22], [-4.73, -3.94, 25.11], [-1.25, -2.06, 24.07], [-3.83, -2.91, 23.61], [-2.04, -3.17, 22.61], [-2.44, -1.34, 21.78], [-2.96, -4.09, 20.97], [-4.86, -3.95, 20.15], [-1.34, -2.04, 19.45], [-1.61, -6.54, 31.34], [-2.71, -5.74, 30.0], [-6.48, -3.87, 29.11], [-1.83, -4.72, 28.72], [-7.34, -4.86, 27.55], [-7.63, -3.15, 26.53], [-8.24, -5.88, 26.22], [-2.72, -5.75, 25.11], [-6.47, -3.84, 24.11], [-1.88, -4.8, 23.68], [-7.39, -4.75, 22.64], [-7.51, -3.04, 21.65], [-8.12, -5.82, 21.15], [-2.57, -5.91, 20.08], [-6.72, -4.05, 19.31]], "relaxed_positions_A": [[-4.51, -3.81, 7.16], [-6.31, -7.96, 7.19], [-6.31, -2.22, 7.06], [-6.31, -5.59, 7.72], [-4.51, -7.68, 8.63], [-4.5, -2.93, 9.3], [-4.51, -5.37, 9.56], [-6.3, -1.36, 9.58], [-4.5, -7.77, 11.08], [-6.32, -3.72, 11.14], [-6.31, -6.13, 11.26], [-6.31, -1.34, 11.96], [-4.51, -3.42, 12.73], [-4.52, -6.77, 13.4], [-4.51, -1.04, 13.55], [-6.34, -5.12, 13.56], [-4.58, -3.41, 15.12], [-6.32, -7.44, 15.07], [-6.33, -1.75, 15.36], [-6.34, -5.04, 16.05], [-4.5, -7.15, 16.72], [-4.68, -2.41, 17.75], [-4.37, -4.85, 17.5], [-6.56, -0.91, 17.57], [-0.91, -3.81, 7.16], [-2.71, -7.96, 7.19], [-2.71, -2.22, 7.06], [-2.71, -5.59, 7.72], [-8.11, -7.68, 8.63], [-0.89, -2.93, 9.3], [-8.12, -5.37, 9.56], [-2.7, -1.36, 9.58], [-8.11, -7.77, 11.08], [-2.71, -3.72, 11.14], [-2.7, -6.13, 11.26], [-2.7, -1.34, 11.96], [-0.9, -3.42, 12.73], [-8.14, -6.75, 13.4], [-0.88, -1.03, 13.52], [-2.74, -5.17, 13.62], [-0.93, -3.33, 15.06], [-2.54, -7.56, 15.35], [-2.78, -1.75, 15.27], [-2.61, -5.08, 16.01], [-7.97, -6.98, 16.99], [-1.38, -2.22, 17.82], [-8.21, -4.63, 17.58], [-3.16, -0.7, 17.26], [-4.51, -11.98, 7.16], [-6.31, -16.13, 7.19], [-6.31, -10.39, 7.06], [-6.31, -13.75, 7.72], [-4.51, -15.85, 8.63], [-4.5, -11.1, 9.3], [-4.51, -13.54, 9.56], [-6.3, -9.52, 9.58], [-4.5, -15.93, 11.08], [-6.32, -11.88, 11.14], [-6.31, -14.29, 11.26], [-6.31, -9.51, 11.96], [-4.51, -11.59, 12.73], [-4.48, -14.92, 13.44], [-4.49, -9.15, 13.55], [-6.34, -13.25, 13.55], [-4.54, -11.45, 15.1], [-6.27, -15.63, 14.95], [-6.4, -9.84, 15.46], [-6.39, -13.41, 15.95], [-4.6, -15.49, 16.79], [-5.06, -10.67, 17.48], [-4.62, -13.18, 17.37], [-6.19, -8.46, 17.64], [-8.12, -11.98, 7.16], [-9.92, -16.13, 7.19], [-2.71, -10.39, 7.06], [-9.92, -13.75, 7.72], [-8.11, -15.85, 8.63], [-8.11, -11.1, 9.3], [-8.12, -13.54, 9.56], [-2.7, -9.52, 9.58], [-8.11, -15.93, 11.08], [-2.71, -11.88, 11.14], [-9.91, -14.29, 11.26], [-2.7, -9.51, 11.96], [-8.11, -11.59, 12.73], [-8.15, -14.94, 13.43], [-8.11, -9.15, 13.51], [-9.93, -13.28, 13.63], [-8.17, -11.41, 15.07], [-9.91, -15.66, 15.21], [-2.73, -9.93, 15.62], [-9.85, -13.17, 16.08], [-8.46, -15.05, 17.37], [-8.73, -10.61, 18.54], [-7.96, -12.63, 17.51], [-3.32, -9.19, 17.85], [-6.8, -8.25, 31.26], [-7.9, -7.46, 29.92], [-4.46, -5.58, 29.03], [-7.01, -6.44, 28.65], [-5.31, -6.58, 27.48], [-5.6, -4.87, 26.45], [-6.21, -7.6, 26.14], [-7.91, -7.47, 25.03], [-4.42, -5.58, 24.0], [-6.99, -6.43, 23.56], [-5.2, -6.65, 22.52], [-5.59, -4.83, 21.66], [-6.15, -7.61, 21.03], [-8.0, -7.47, 20.1], [-4.5, -5.69, 19.36], [-4.79, -10.07, 31.26], [-5.89, -9.27, 29.92], [-2.45, -7.4, 29.03], [-5.01, -8.26, 28.65], [-3.31, -8.39, 27.48], [-3.6, -6.69, 26.45], [-4.21, -9.41, 26.14], [-5.9, -9.28, 25.03], [-2.42, -7.36, 24.03], [-5.04, -8.29, 23.64], [-3.33, -8.27, 22.59], [-3.46, -6.59, 21.54], [-4.11, -9.27, 21.11], [-5.79, -9.4, 20.1], [-2.47, -7.52, 19.05], [-6.0, -15.51, 31.26], [-7.1, -14.71, 29.92], [-3.65, -12.84, 29.03], [-6.21, -13.7, 28.65], [-4.51, -13.84, 27.48], [-4.8, -12.13, 26.45], [-5.41, -14.85, 26.14], [-7.11, -14.73, 25.03], [-3.63, -12.79, 23.99], [-6.23, -13.71, 23.64], [-4.54, -13.71, 22.56], [-4.74, -12.0, 21.55], [-5.38, -14.72, 21.08], [-7.22, -14.56, 20.13], [-3.58, -12.73, 19.21], [-2.79, -11.88, 31.26], [-3.89, -11.09, 29.92], [-7.66, -9.21, 29.03], [-3.0, -10.07, 28.65], [-8.52, -10.21, 27.48], [-8.81, -8.5, 26.45], [-9.42, -11.22, 26.14], [-3.9, -11.1, 25.03], [-7.63, -9.19, 23.97], [-2.99, -10.06, 23.6], [-8.47, -10.24, 22.53], [-8.77, -8.43, 21.57], [-9.39, -11.24, 21.14], [-3.96, -10.98, 20.1], [-7.81, -9.5, 19.33], [-0.39, -1.0, 31.26], [-1.49, -0.2, 29.92], [-8.86, -14.66, 29.03], [-4.2, -15.51, 28.65], [-9.72, -15.65, 27.48], [-10.01, -13.94, 26.45], [-7.01, -0.34, 26.14], [-1.5, -0.21, 25.03], [-8.81, -14.63, 23.99], [-4.2, -15.49, 23.56], [-9.62, -15.68, 22.58], [-9.99, -13.98, 21.58], [-6.92, -0.32, 21.01], [-1.48, -0.24, 20.39], [-8.94, -14.95, 19.01], [-8.0, -13.7, 31.26], [-9.1, -12.9, 29.92], [-5.66, -11.03, 29.03], [-8.21, -11.88, 28.65], [-6.52, -12.02, 27.48], [-6.8, -10.31, 26.45], [-7.42, -13.04, 26.14], [-9.11, -12.91, 25.03], [-5.62, -10.99, 24.01], [-8.23, -11.89, 23.65], [-6.45, -11.98, 22.59], [-6.72, -10.27, 21.54], [-7.38, -12.93, 21.12], [-9.08, -13.03, 20.06], [-5.68, -11.16, 19.0], [-5.59, -2.81, 31.26], [-6.7, -2.01, 29.92], [-3.25, -0.14, 29.03], [-5.81, -1.0, 28.65], [-4.11, -1.13, 27.48], [-8.01, -15.76, 26.45], [-5.01, -2.15, 26.14], [-6.71, -2.03, 25.03], [-3.24, -0.1, 23.99], [-5.85, -1.03, 23.64], [-4.21, -1.03, 22.57], [-7.93, -15.66, 21.48], [-4.91, -2.07, 21.06], [-6.6, -2.23, 20.01], [-6.23, -15.95, 19.08], [-3.59, -4.62, 31.26], [-4.69, -3.83, 29.92], [-1.25, -1.95, 29.03], [-3.8, -2.81, 28.65], [-2.11, -2.95, 27.48], [-2.4, -1.24, 26.45], [-3.01, -3.97, 26.14], [-4.7, -3.84, 25.03], [-1.22, -1.97, 24.0], [-3.81, -2.81, 23.55], [-2.02, -3.06, 22.53], [-2.39, -1.21, 21.69], [-2.97, -4.0, 20.95], [-4.84, -3.89, 20.11], [-1.44, -2.09, 19.49], [-1.59, -6.44, 31.26], [-2.69, -5.64, 29.92], [-6.46, -3.77, 29.03], [-1.8, -4.63, 28.65], [-7.32, -4.76, 27.48], [-7.6, -3.06, 26.45], [-8.22, -5.78, 26.14], [-2.7, -5.66, 25.03], [-6.46, -3.74, 24.04], [-1.87, -4.7, 23.61], [-7.38, -4.67, 22.57], [-7.49, -2.93, 21.6], [-8.09, -5.71, 21.07], [-2.55, -5.82, 20.0], [-6.7, -4.0, 19.28]], "largest_force_eV_per_A": 0.12}, "notes_on_the_results": {"warnings": ["The joined cell has rearranged, moving an atom of Si in PtSi by 1.2 Å, and another search could end elsewhere.", "The crystals have begun to react or mix, and the values include that. These atoms have lost at least half of their shortest bonds to their own crystal, and are bonded to the other: 1 Si of PtSi (from Pt to O)."]}, "run_times": ["structure search with the learned potential PET-MAD and D3 (231 atoms): 657 s on 16 vCPUs (AMD EPYC).", "r²SCAN+rVV10 relaxation of a slab in our DFT code, 3 runs (96 to 231 atoms): 581 to 1,607 s each on 16 vCPUs (AMD EPYC, Intel Xeon).", "r²SCAN+rVV10 single point of a slab in our DFT code (231 atoms): 408 s on 60 vCPUs (Intel Xeon).", "r²SCAN+rVV10 single point of a slab in our DFT code, 2 runs (96 to 135 atoms): 83 to 137 s each on 16 vCPUs (AMD EPYC)."]}